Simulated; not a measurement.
{"formula": "Mg4IrPdSi2", "space_group": "P-6m2", "property": "orbital make-up of the electronic states", "method": {"name": "r²SCAN, with Löwdin's projections of the states", "program": "our DFT code", "known_error": "In our tests on 61 crystals, our DFT code and VASP agreed within 0.05 eV on a centre and 1 point on a share nine times in ten, but another choice of orbitals often changes a share by 10 to 60% of itself, and typically moves a centre by 0.1 eV, or by 0.3 for an early metal's d and 0.7 for a metal's p."}, "notes": ["Our DFT code projects the states on free atoms' orbitals, made orthogonal by Löwdin's method, and our own script averages over energy, so counts and shares are approximate.", "A shell's centre is the mean energy of the middle 80% of its filled states, over all its element's atoms, and its marks are the means around their 10% and 90% points. Its count includes its share of the bonds, so a formally empty shell has one too.", "Energies are from the Fermi level, and states are counted down to −12 eV, or −17 for Si 3p. A shell may have gaps between its marks, so its centre is a mean and needn't be a level. Weight in a distant band can pull a mark far out, and the centre too.", "Densities of states are of both spins, and are converged to about 5%, except beside narrow peaks and in dips. Those at the Fermi level are averaged over about 0.1 eV, so beside a steep edge they take in its tail.", "The rest of the states lies in shells that aren't named, such as most elements' outer s, or in no orbital, as between the atoms. Most metals' empty p shells aren't projected on, so their neighbours' counts and shares take in part of that weight.", "These states are calculated without spin–orbit coupling, which would split Ir 5d."], "structure": {"cell": {"a": 4.23, "c": 8.682}, "sites": [["Mg", "2g", 0, 0, 0.3328], ["Mg", "2h", "1/3", "2/3", 0.161], ["Ir", "1a", 0, 0, 0], ["Pd", "1d", "1/3", "2/3", 0.5], ["Si", "1e", "2/3", "1/3", 0], ["Si", "1f", "2/3", "1/3", 0.5]], "relaxed_in": "r²SCAN", "starting_structure": "a calculated one from the Open Quantum Materials Database"}, "values": {"filled_shells": {"Ir 5d": {"electrons_per_atom": 8.4, "centre_eV": -3.31, "lower_mark_eV": -5.2, "upper_mark_eV": -1.6}, "Pd 4d": {"electrons_per_atom": 9.4, "centre_eV": -4.44, "lower_mark_eV": -5.7, "upper_mark_eV": -2.8}, "Si 3p": {"electrons_per_atom": 3.6, "centre_eV": -3.67, "lower_mark_eV": -6.2, "upper_mark_eV": -0.9}}, "states_at_the_fermi_level_per_eV_per_atom": 0.16, "mean_states_per_eV_per_atom_in_ranges_from_the_fermi_level": {"−1.5 to 0 eV": 0.33, "−0.3 to 0 eV": 0.16, "0 to 0.3 eV": 0.17, "0 to 1.5 eV": 0.22}, "shares_at_the_fermi_level_percent": {"Si 3p": 43, "Ir 5d": 15, "Pd 4d": 8, "the rest": 34}, "states_at_the_fermi_level_per_eV_per_atom_of_its_element": {"Ir 5d": 0.2, "Pd 4d": 0.11, "Si 3p": 0.28}}, "ground_state": {"method": "r²SCAN", "program": "our DFT code", "energy_above_hull_meV_per_atom": 5, "magnetic_order": "none"}, "notes_on_the_results": {"notes": ["Within 1.5 eV of the Fermi level the density of states, per eV and atom and averaged over about 0.1 eV, is highest (0.57) at −1.35 eV. Within 1.5 eV of the Fermi level it is lowest (0.15) at −0.40 eV."]}, "run_times": {"this_property": ["Our DFT code, r²SCAN single point with density of states (8 atoms, 400 k-points, 2,592-point k-mesh for the density of states): 54 s on 4 vCPUs (AMD EPYC)."]}}